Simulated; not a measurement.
{"formula": "ReO3", "space_group": "Pm-3m", "property": "plasma frequency and Fermi velocity", "method": {"name": "r²SCAN", "program": "The DFT code and BoltzTraP2 26.3.1", "known_error": "In our tests on 28 metals, its plasma frequencies missed the measured ones by 13% in the median and were mostly too high, most of all in the magnets Fe and FeSn, at 1.7 and 2.6 times the measured."}, "notes": ["BoltzTraP2 interpolated the bands from 146 irreducible k-points. The sums over the Fermi surface are at 300 K, without spin–orbit coupling. The plasma frequency is Drude's, unscreened. All electrons are taken to have one mean free path λ, which isn't calculated. Correlations that make electrons heavier are left out."], "structure": {"cell": {"a": 3.746}, "sites": [["Re", "1a", 0, 0, 0], ["O", "3d", 0.5, 0, 0]], "relaxed_in": "r²SCAN", "starting_structure": "a calculated one from the Materials Project"}, "values": {"plasma_frequency_eV": 5.86, "rms_fermi_velocity_1e5_m_per_s": 9.06, "resistivity_times_mean_free_path_1e-16_ohm_m2": 13.0}, "measured": ["The measured plasma energy is 5.5 eV, by Drude analysis of optical data, on a bulk sample (assessed by Ghosh et al., Journal of the American Chemical Society, 2019)."], "ground_state": {"method": "r²SCAN", "program": "dft", "energy_above_hull_meV_per_atom": 0, "magnetic_order": "none"}, "notes_on_the_results": {"notes": ["On their own k-mesh, these sums have 0.21 states per eV and atom at the Fermi level.", "The remaining notes are on the crystal's structure and ground state.", "The crystal's relaxation began in space group P4/mbm with 8 atoms in the primitive cell, and ended within 0.03 Å of the higher symmetry of space group Pm-3m."]}, "run_times": {"this_property": ["r²SCAN single point with band energies, 3 runs (4 atoms, 864 k-points): from 4 s (bands at 60 k-points) to 6 s (bands at 320 k-points) on 4 vCPUs (AMD EPYC), summing to 16 s.", "BoltzTraP2, band interpolation and Boltzmann transport, 2 runs (4 atoms, 3 bands): 7 s (60 irreducible k-points) and 8 s (146 irreducible k-points) on 4 vCPUs (AMD EPYC).", "Together these used 2.1 vCPU-minutes."]}}